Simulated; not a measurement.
{"formula": "CaMg2MnH8", "space_group": "P-3m1", "property": "electric field gradients and quadrupole couplings", "method": {"name": "r²SCAN", "program": "dft", "known_error": "In our tests on 74 crystals, none a known magnet or with a U, 83 quadrupole couplings lay typically 10% from the measured ones, but small ones can be far off, and in four salts with nearly degenerate d orbitals Fe's Mössbauer splittings were mostly 1.6 to 3 times too large."}, "notes": ["The gradients are for atoms at rest. Vzz is the tensor's principal value of largest size. A coupling is the size of eQVzz/h, for the isotope's tabulated quadrupole moment Q (Stone, IAEA, INDC(NDS)-0833, 2021). A site's number counts its element's sites in the structure's order.", "The gradients are those of the magnetic state, whose order, uneven filling of the orbitals or slight distortion can give a site a gradient or an asymmetry that the structure's symmetry forbids. Where it makes a site's atoms differ, the largest is given. An NQR line leaves out the hyperfine field of that order, which would split it.", "Our tests had no ²H.", "The remaining notes are on the crystal's structure and ground state.", "r²SCAN can choose the wrong magnetic order, or give one to a crystal that really has none."], "caution": "The crystal's structure or ground state is in some doubt; see the notes after the results.", "values": {"sites": {"Ca": {"Vzz_1e21_V_per_m2": -1.42, "asymmetry": 0.0, "isotope": "43Ca", "quadrupole_coupling_size_MHz": 1.4, "highest_NQR_line_MHz": 0.3}, "Mg": {"Vzz_1e21_V_per_m2": -0.68, "asymmetry": 0.0, "isotope": "25Mg", "quadrupole_coupling_size_MHz": 3.28, "highest_NQR_line_MHz": 0.983}, "Mn": {"Vzz_1e21_V_per_m2": 9.75, "asymmetry": 0.0, "Vzz_axis": "along c", "isotope": "55Mn", "quadrupole_coupling_size_MHz": 77.8, "highest_NQR_line_MHz": 23.3}, "H1": {"Vzz_1e21_V_per_m2": 0.3, "asymmetry": 0.0, "isotope": "2H", "quadrupole_coupling_size_MHz": 0.021, "highest_NQR_line_MHz": 0.015}, "H2": {"Vzz_1e21_V_per_m2": 0.79, "asymmetry": 0.25, "isotope": "2H", "quadrupole_coupling_size_MHz": 0.055, "highest_NQR_line_MHz": 0.045}}}, "structure": {"cell": {"a": 4.523, "c": 6.156}, "sites": [["Ca", "1a", 0, 0, 0], ["Mg", "2d", "1/3", "2/3", 0.3685], ["Mn", "1b", 0, 0, 0.5], ["H", "2d", "1/3", "2/3", 0.063], ["H", "6i", 0.168, 0.832, 0.6496]], "relaxed_in": "r²SCAN", "starting_structure": "a calculated one, made by putting other elements into a structure from the Materials Project or the Crystallography Open Database and relaxing it with the learned potential PET-OMat"}, "ground_state": {"method": "r²SCAN", "program": "dft", "energy_above_hull_meV_per_atom": 26, "magnetic_order": "antiferromagnetic", "kind_of_order_is_decided_in_this_method": false}, "notes_on_the_results": {"notes": ["By Löwdin's projections, Mn's d orbitals hold 6.24 electrons, and dxy + dx²−y² − (dxz + dyz)/2 − dz² is +0.68, with z along the axis of Vzz. These counts move charge from anions to cations, so they compare only between sites with like neighbours, and to about 0.03 electron. A positive imbalance makes Vzz more positive, but uneven p orbitals, which aren't counted, often outweigh it.", "The remaining notes are on the crystal's structure and ground state.", "The magnetic order is undecided, since the lowest states are too close to rank with confidence.", "The gap depends on the order: in r²SCAN and on the same k-points, another state, with a net moment of 1.0 μB per formula unit, has a gap that is 0.23 eV narrower.", "Without a U, the gap in r²SCAN of a compound with moments on an open d shell can be several times too narrow."]}, "run_times": {"this_property": ["r²SCAN single point with electric field gradients (24 atoms, 192 k-points, spin-polarised): 9 s on 16 vCPUs (Intel Xeon).", "r²SCAN single point (24 atoms, 192 k-points, spin-polarised): 17 s on 16 vCPUs (Intel Xeon).", "Together these used 6.9 vCPU-minutes."]}}